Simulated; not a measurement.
{"formula": "CeIrSi", "space_group": "P2_13", "property": "relaxed structure and formation energy", "method": {"name": "r²SCAN", "program": "dft", "known_error": "On alloys and other crystals with few anions or none in our tests, it missed measured formation enthalpies by 0.05 eV per atom and volumes by 1.5% on average."}, "notes": ["The hull is built from a list of measured and predicted phases of these elements, in the same method. Most of those were relaxed by a learned potential and then loosely by DFT, which in a few left the potential's cell as it was.", "In our tests the cohesive energies of 22 transition metals missed by 0.4 eV per atom on average, and a compound carries its elements' errors in proportion.", "The states at the Fermi level are averaged over about 0.1 eV.", "The formation energy is relative to fcc Ce, fcc Ir and diamond Si.", "r²SCAN leaves the 4f electron of trivalent Ce at the Fermi level, which can make an insulator a metal. A partly filled 4f shell has several states in r²SCAN, and a calculation can end in one that is up to 0.1 eV per atom above the lowest.", "r²SCAN can give a metal moments that are too large, or that the real one lacks, and can choose the wrong order.", "The moment on Ce is the spin alone, without the orbital moment, which opposes the spin and is usually larger."], "caution": "Some of these results are doubtful; see the notes after them.", "structure": {"cell": {"a": 6.344}, "sites": [["Ce", "4a", 0.1179, 0.1179, 0.1179], ["Ir", "4a", 0.8182, 0.8182, 0.8182], ["Si", "4a", 0.4103, 0.4103, 0.4103]], "relaxed_in": "r²SCAN", "before_relaxation": {"source": "a measured one from the Crystallography Open Database", "space_group": "P2_13", "cell": {"a": 6.292}, "sites": [["Ce", "4a", 0.1183, 0.1183, 0.1183], ["Ir", "4a", 0.8282, 0.8282, 0.8282], ["Si", "4a", 0.4089, 0.4089, 0.4089]]}}, "values": {"formation_energy_eV_per_atom": -1.044, "energy_above_hull_meV_per_atom": 0, "cohesive_energy_eV_per_atom": 6.3, "band_gap_eV": 0.0, "states_at_fermi_level_per_eV_per_atom": 0.56, "unenhanced_sommerfeld_coefficient_mJ_per_K2_per_mol_of_atoms": 1.32, "density_g_per_cm3": 9.38, "volume_Å3_per_atom": 21.27, "magnetic_order": "antiferromagnetic", "kind_of_order_is_decided_in_this_method": false, "net_moment_μB_per_formula_unit": 0.0, "dimensions_of_bonding": 3, "is_polar": false, "nearest_neighbours_Å": {"Ir–Si": 2.33, "Ce–Ir": 3.07}, "neighbours": {"Ce": "4 Ir (3 at 3.07 and 1 at 3.29 Å), 7 Si (1 at 3.21, 3 at 3.27 and 3 at 3.61 Å) and 6 Ce at 3.89 Å [3 more Ir at 3.82 Å]", "Ir": "3 Si at 2.33 Å and 4 Ce (3 at 3.07 and 1 at 3.29 Å)", "Si": "3 Ir at 2.33 Å and 4 Ce (1 at 3.21 and 3 at 3.27 Å) [3 more Ce at 3.61 Å]"}, "shortest_distances_of_other_pairs_Å": {"Si–Si": 3.94}, "lowest_mixture_of_other_formulas": [{"formula": "Ce3Ir4Si4", "space_group": "Immm", "share_of_atoms": 0.611, "formation_energy_eV_per_atom": -1.092, "structure_is_by_analogy": true}, {"formula": "Ce3Ir2Si2", "space_group": "Cmcm", "share_of_atoms": 0.389, "formation_energy_eV_per_atom": -0.955, "structure_is_by_analogy": true}], "energy_above_that_mixture_meV_per_atom": -5}, "measured": ["Measured at an unlisted temperature: a = 6.292 Å (Monatshefte für Chemie 135, 1335, 2004; COD 1535241). The relaxed volume is 2.5% larger. In the measured cell, the relaxed fractional coordinates put every atom within 0.11 Å of its measured place.", "The measured Weiss temperature is −21 K, by magnetic susceptibility, on a polycrystal (Kneidinger et al., arXiv:1906.00832, 2019).", "The measured effective moment of the f ion is 2.53 μB, fitted above 75 K, by magnetic susceptibility, on a polycrystal (Kneidinger et al., arXiv:1906.00832, 2019).", "Measured: volume 20.75 Å³/atom (diffraction)."], "notes_on_the_results": {"notes": ["DFT reaches this structure both by itself and after a learned potential has taken the relaxation's first steps. No distortion of lower symmetry was looked for, except any that an order of spins or orbitals brings, so the crystal may be unstable against one.", "Another structure of this formula, one built by analogy with a form of TbIrSi, in space group Pnma, lies 24 meV per atom above the crystal.", "The relaxed crystal is itself among the listed phases, one from the Materials Project, and the Materials Project or the COD lists a sample in its space group.", "The magnetic order is undecided, since the lowest states are too close to rank with confidence.", "Its bands and formation energy have no values with spin–orbit coupling, since the further runs for that didn't find the crystal's magnetic state again. Those runs have no gap, with the coupling or without it."]}, "run_times": {"relaxation_and_ground_state": ["r²SCAN single point, 5 runs (12 atoms): from 49 s (250 k-points, light settings) to 1.9 min (256 k-points, spin-polarised, light settings) on 4 vCPUs (AMD EPYC), summing to 6.6 min.", "r²SCAN single point, 10 runs (spin-polarised): from 73 s (12 atoms, 432 k-points) to 28 min (24 atoms, 216 k-points) on 16 vCPUs (AMD EPYC), summing to 65 min.", "r²SCAN relaxation (12 atoms, 250 k-points, spin-polarised, 5 steps): 2.2 min on 16 vCPUs (AMD EPYC).", "r²SCAN relaxation (12 atoms, 54 k-points, spin-polarised, 5 steps): 3.0 min on 4 vCPUs (AMD EPYC).", "r²SCAN single point with band energies (24 atoms, 216 k-points, bands at 158 k-points, spin-polarised): 33 min on 16 vCPUs (AMD EPYC).", "r²SCAN single point with density of states, with its SCF unconverged (24 atoms, 75 k-points, 600-point k-mesh for the density of states, spin-polarised): 29 min on 16 vCPUs (AMD EPYC).", "r²SCAN single point with density of states (24 atoms, 75 k-points, 600-point k-mesh for the density of states, spin-polarised): 21 min on 32 vCPUs (AMD EPYC).", "r²SCAN+SOC single point with density of states (24 atoms, 75 k-points, 600-point k-mesh for the density of states): 1.7 h on 16 vCPUs (AMD EPYC).", "Together these used 73 vCPU-hours."]}}